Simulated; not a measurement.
{"formula": "YBiV2O8", "space_group": "I-4m2", "property": "quasiparticle band gap", "method": {"name": "G₀W₀ from r²SCAN with the DFT code's correction for the incomplete basis, without phonons or spin–orbit coupling, but for the values that name the coupling", "program": "The DFT code, with the basis correction from", "known_error": "In our tests on 28 compounds of Ti, V or Cr, G₀W₀ from r²SCAN with the basis correction and the self-energy's diagonal alone missed 9 measured band gaps by 0.3 eV on average (by 6% in the median) and by 0.9 at worst, and was too wide in 7 and too narrow in 2. It lay from 0.27 eV below to 2.61 eV above the 19 measured optical gaps, which excitons can lower, and differed from them by 32% in the median. Spin–orbit coupling was included in 24 of those tests."}, "notes": ["For the gap with spin–orbit coupling, each band edge is moved as the coupling moves it in r²SCAN.", "Excitons absorb light below this gap: by some tens of meV in a covalent semiconductor, by up to several tenths of an eV in an oxide, and by 1 to 4 eV where molecular ions or separate groups, such as NO₂⁻ or VO₄³⁻, hold them.", "Coordinates of k are in the reciprocal axes of the conventional cell."], "values": {"band_gap_eV": 4.42, "gap_type": "indirect", "valence_top_at": "zone-boundary point k = (0.5, 0.5, 0.5)", "conduction_bottom_at": "Γ", "least_direct_gap_eV": 4.7, "least_direct_gap_at": "near k = (0.45, 0.38, 0.5)", "numerical_error_eV": 0.25, "quasiparticle_weight_at_valence_top": 0.76, "quasiparticle_weight_at_conduction_bottom": 0.74, "gap_between_the_same_states_in_r²SCAN_eV": 3.06, "gap_between_the_same_states_with_bare_exchange_eV": 13.6, "band_gap_with_spin_orbit_eV": 4.28, "conduction_bottom_with_spin_orbit_at": "near k = (0.17, 0.17, 0.56)", "least_direct_gap_with_spin_orbit_eV": 4.43}, "measured": ["Measured on Bi0.5Y0.5VO4 (alloy, I41/amd): band gap 2.7 eV (diffuse reflectance onset)."], "structure": {"cell": {"a": 7.219, "c": 6.362}, "sites": [["Y", "2a", 0, 0, 0], ["Bi", "2c", 0, 0.5, 0.25], ["V", "2b", 0, 0, 0.5], ["V", "2d", 0, 0.5, 0.75], ["O", "8i", 0.1795, 0, 0.6749], ["O", "8i", 0.3148, 0, 0.0816]], "relaxed_in": "r²SCAN", "starting_structure": "a calculated one from the Materials Project"}, "ground_state": {"method": "r²SCAN", "program": "dft", "energy_above_hull_meV_per_atom": 5, "band_gap_eV": 3.06, "band_gap_with_spin_orbit_eV": 3.02, "magnetic_order": "none"}, "notes_on_the_results": {"notes": ["On 64 k-points, with the screening and the empty bands cut off at 100 eV, G₀W₀'s gap is an unconverged 4.57 eV between the final edge states. Extrapolating the mesh, from 32 and 64 points, changes that by −0.01 eV. The DFT code's own correction for the incomplete basis, taken from two further runs on that finer mesh, one without it and one with it and with the program's own choice of bands and screening cutoff, changes it by −0.14 eV. The numerical error is about ±0.25 eV, mostly from the basis. The basis's share of that error isn't measured for this crystal, but is taken as 40% of the correction, and at least 0.25 eV.", "The compact d levels of V converge very slowly with the basis in GW, so where they form a band edge, the gap rests on the DFT code's correction for that basis, and may be off by a few tenths of an eV. Its accuracy isn't established for V, where the error may be larger.", "As is usual, this G₀W₀ takes only the self-energy's diagonal, and linearises the quasiparticle equation. The weights Z are from the runs without the basis correction.", "The DFT code gives the quasiparticle levels and their correction for the basis, and our own scripts extrapolate them in k-points and interpolate them onto a denser mesh of k-points."]}, "run_times": {"this_property": ["G₀W₀@r²SCAN quasiparticle energies with their ground state (12 atoms, 32 k-points, 426 bands, 100 eV screening cutoff): 58 s on 4 vCPUs (Intel Xeon).", "G₀W₀@r²SCAN quasiparticle energies with their ground state (12 atoms, 4×4×4 k-mesh, 426 bands, 100 eV screening cutoff): 43 s on 16 vCPUs (Intel Xeon).", "r²SCAN single point with band energies, 2 runs (12 atoms, 4×4×4 k-mesh): 7 s (bands at 10 k-points) and 11 s (bands at 2 k-points) on 4 vCPUs (Intel Xeon).", "G₀W₀@r²SCAN quasiparticle energies without the basis correction, with their ground state (12 atoms, 4×4×4 k-mesh, 426 bands, 100 eV screening cutoff): 67 s on 4 vCPUs (Intel Xeon).", "G₀W₀@r²SCAN quasiparticle energies with the basis correction, with their ground state (12 atoms, 4×4×4 k-mesh, 302 bands, 100 eV screening cutoff): 73 s on 4 vCPUs (Intel Xeon).", "r²SCAN+SOC single point with band energies (12 atoms, 4×4×4 k-mesh, with a search for the band edges over many further k-points): 12 s on 16 vCPUs (Intel Xeon).", "Together these used 29 vCPU-minutes."]}}